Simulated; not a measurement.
{"material": "amorphous SiO₂/largely crystalline HfO₂ with an oxide layer of 75% Na and 25% Mo", "family": "dipole layers between amorphous silica and largely crystalline hafnia", "design": {"dopant": "Na", "codopant": "Mo", "share": 25}, "added_cations_1e14_per_cm2": {"Mo": 1.81, "Na": 5.44}, "method": "Learned potentials made this structure. NEP89 quenched the two films, and PET-MAD relaxed them, and then, with every mass set to 25 u, melted the middle of the stack at 5000 K, held it at 3200 K for 4.5 ps, cooled it to 1400 K in 9 ps and then to 100 K, and relaxed it. r²SCAN at 500 eV (PAW, Γ point, dipole correction) then relaxed it for up to 12 steps, towards 0.12 eV/Å. Atoms tagged 0 stayed where the potentials put them, and those tagged 2 moved as one body. The undoped stacks' and crystalline oxides' values were calculated beforehand in the DFT code, with the same PAW files. A threshold shift is the vacuum step of a blank, which is the same stack with a layer of HfO₂, less this stack's.", "check_against_measurements": "This method missed its check: for six elements, differences between mean shifts were 0.32 V off, where 0.25 was allowed and predicting no change gives 0.44. That supports a large change's direction, and not its size. The other quantities are unchecked. No measured shift was compared for Mo. No measured shift was compared for Na.", "limits": "There is no silicon channel, gate metal or fixed charge, and the layer was put at the interface by hand. The potentials have no explicit long-range electrostatics. PET-MAD's energies favour large dipoles more than r²SCAN's do, so it probably exaggerates differences between layers. The slab's free faces can set its gap. The melt's height is fixed by an assumed volume for each oxide, which the added thickness mostly repeats.", "note": "This is one small glass. Its step scatters from glass to glass by 0.6 to 1.2 V, depending on the layer, so only the mean of many is a prediction. A state's shares are as the DFT code divides it among the atoms, and another division would give other shares.", "zero_of_the_shifts": "The blank only adds HfO₂ to HfO₂, which should shift nothing, yet its vacuum step lies 0.26 ± 0.05 V from that of the stack with no layer, for an unknown cause. So the zero of these shifts is unsure by about that much, and those from the blank were mostly more negative than the measured ones.", "threshold_shift_of_all_cells_V": {"mean": -1.388, "standard_error": 0.07, "cells": 127, "mean_from_the_stack_with_no_layer": -1.122}, "r2SCAN": {"vacuum_step_hafnia_less_silica_eV": 0.308, "slab_gap_eV": 3.109, "highest_filled_state_shares": {"O": 0.95, "Si": 0.0, "Hf": 0.04, "Na": 0.0, "Mo": 0.0}, "lowest_empty_state_shares": {"O": 0.39, "Si": 0.0, "Hf": 0.04, "Na": 0.01, "Mo": 0.57}, "threshold_shift_V": -1.852, "largest_force_left_eV_per_angstrom": 0.435, "dopants": {"Mo": {"effective_coordination_number": 4.09, "oxygen_bond_angstrom": 1.805, "share_of_its_oxygens_on_Si": 0.0, "share_of_its_oxygens_on_Hf": 0.7}, "Na": {"effective_coordination_number": 4.94, "oxygen_bond_angstrom": 2.45, "share_of_its_oxygens_on_Si": 0.5, "share_of_its_oxygens_on_Hf": 0.5}}, "Si_O_Si_bridges": 46, "oxygens_on_one_Si": 5, "O_O_bonds": 0}, "structure_from_the_learned_potentials": {"cell_angstrom": [10.5, 10.5, 29.0], "elements": "O Si Si Si O O O Si O O O O O O O Si O O Si Si O O Si O O Si O O Si O Si O Si O Si O O O Si O O O O O Si Si O O O Si O O O O Si O O Si O O O O O Si O Si O Si Si Si O O O O O Hf O Hf O O Hf Hf Hf Hf Hf O O O Hf O O O O Hf O Hf O O O O O O O O O O O O O Hf O Hf Hf O Hf Hf O O O O Hf Hf O O O Hf O O Hf O Hf Hf Hf O O O Hf O O O O Hf O O Na O Na O O Na O O O Na O Mo Na Mo O O Na", "tags": "11101010011010101100010010001110100001111110111101101010100001010011101011112111111121212122222122121222122212212221111121112221112222112212212111111111111111111", "positions_angstrom": [[3.008, 6.857, 18.128], [6.553, 8.491, 10.508], [1.674, 7.685, 12.17], [6.634, 8.382, 7.556], [5.852, 2.748, 13.14], [3.826, 2.789, 8.871], [7.497, 9.282, 11.499], [9.465, 2.589, 8.324], [0.504, 2.255, 7.86], [8.2, 7.389, 12.927], [0.262, 8.062, 12.81], [0.215, 10.23, 7.818], [5.672, 8.756, 13.551], [9.564, 5.928, 6.137], [4.986, 8.787, 10.97], [0.152, 10.073, 6.182], [3.746, 2.62, 11.491], [7.292, 4.313, 11.519], [8.408, 1.641, 5.887], [4.251, 2.934, 7.332], [5.741, 6.997, 7.558], [1.885, 5.989, 12.316], [5.97, 5.375, 7.479], [7.142, 5.053, 6.415], [6.61, 6.827, 10.499], [5.689, 0.572, 6.149], [8.088, 7.968, 7.013], [10.138, 7.206, 8.447], [0.266, 2.059, 10.929], [1.554, 7.802, 10.476], [6.383, 5.206, 10.512], [8.391, 1.663, 7.522], [3.737, 3.658, 10.264], [6.766, 9.087, 8.998], [2.854, 0.858, 6.195], [1.548, 0.157, 5.523], [4.211, 0.313, 5.479], [1.319, 1.17, 10.024], [0.023, 7.313, 9.993], [8.162, 3.873, 14.176], [4.786, 4.855, 10.717], [9.052, 9.908, 13.302], [2.421, 4.636, 10.087], [4.683, 4.481, 7.032], [8.94, 8.665, 12.205], [4.523, 9.243, 12.495], [5.948, 6.101, 13.529], [9.492, 2.36, 9.935], [3.076, 2.492, 6.27], [7.389, 3.303, 12.853], [10.482, 5.768, 10.545], [6.43, 4.784, 8.915], [9.501, 8.326, 10.674], [9.149, 4.119, 7.928], [6.754, 7.407, 13.794], [2.651, 0.53, 7.805], [3.042, 8.475, 12.624], [9.586, 7.378, 6.914], [9.504, 0.503, 5.489], [8.792, 3.213, 5.488], [6.974, 1.133, 5.299], [3.546, 2.41, 14.134], [6.045, 9.573, 6.644], [4.401, 1.991, 12.87], [5.433, 1.809, 7.186], [8.686, 4.574, 6.434], [0.05, 1.109, 12.186], [9.299, 1.017, 13.221], [1.243, 4.962, 11.167], [1.196, 0.878, 8.439], [8.149, 1.906, 12.473], [10.424, 8.464, 6.016], [8.127, 4.964, 19.163], [4.712, 4.74, 18.876], [5.636, 6.176, 16.738], [1.052, 6.175, 17.217], [10.071, 1.218, 21.886], [9.9, 3.869, 19.503], [4.477, 3.852, 16.158], [3.243, 1.912, 18.053], [6.418, 8.857, 19.59], [6.562, 3.875, 19.52], [8.376, 1.188, 18.19], [5.104, 1.124, 18.423], [6.571, 4.997, 23.275], [10.233, 7.671, 17.681], [4.822, 8.949, 23.639], [1.364, 8.273, 15.673], [4.822, 7.581, 22.169], [1.184, 3.206, 15.374], [3.067, 3.747, 21.689], [6.571, 6.465, 21.88], [10.074, 3.746, 21.692], [10.07, 4.996, 23.278], [3.069, 1.218, 21.884], [6.284, 9.463, 16.081], [4.818, 3.7, 23.639], [1.324, 8.946, 23.641], [4.193, 8.766, 15.925], [10.07, 6.466, 21.884], [4.924, 7.534, 20.095], [1.323, 3.699, 23.651], [1.32, 0.889, 23.701], [8.321, 0.892, 23.7], [9.794, 10.445, 18.743], [8.317, 6.144, 23.698], [6.578, 3.745, 21.692], [4.822, 0.89, 23.693], [6.617, 2.578, 17.983], [4.822, 2.331, 22.168], [6.578, 8.994, 21.686], [9.792, 3.378, 15.619], [1.32, 7.581, 22.166], [1.32, 6.142, 23.699], [8.322, 7.583, 22.167], [10.058, 8.634, 19.388], [2.266, 0.514, 15.667], [2.892, 5.985, 15.814], [9.537, 2.864, 17.571], [1.314, 7.919, 20.098], [10.071, 10.243, 23.272], [3.18, 8.361, 19.485], [4.53, 9.89, 19.259], [5.15, 0.675, 16.492], [3.073, 6.466, 21.884], [6.573, 10.246, 23.271], [10.073, 8.995, 21.685], [7.827, 0.212, 16.498], [2.862, 2.549, 16.061], [8.318, 2.491, 20.021], [1.32, 2.334, 22.175], [8.323, 2.335, 22.173], [3.07, 10.242, 23.271], [8.326, 3.7, 23.65], [6.894, 0.272, 19.214], [1.203, 2.791, 20.002], [3.07, 4.995, 23.276], [6.575, 1.217, 21.881], [6.553, 8.454, 17.686], [4.823, 6.143, 23.701], [8.324, 8.949, 23.642], [3.007, 3.434, 19.38], [3.07, 8.994, 21.684], [10.165, 5.356, 15.982], [9.831, 6.218, 13.927], [0.742, 3.488, 11.595], [6.287, 2.619, 15.643], [8.265, 7.958, 19.99], [2.222, 9.504, 18.026], [4.04, 5.12, 13.893], [4.82, 2.467, 20.055], [0.45, 5.38, 18.918], [7.355, 7.947, 15.214], [3.732, 7.083, 9.848], [9.594, 1.553, 14.69], [4.118, 5.472, 17.05], [8.024, 6.609, 17.313], [2.57, 9.383, 16.278], [2.384, 4.251, 17.626], [4.438, 0.361, 12.639], [9.617, 9.365, 15.638]]}, "structure_after_r2SCAN": {"cell_angstrom": [10.5, 10.5, 29.0], "elements": "O Si Si Si O O O Si O O O O O O O Si O O Si Si O O Si O O Si O O Si O Si O Si O Si O O O Si O O O O O Si Si O O O Si O O O O Si O O Si O O O O O Si O Si O Si Si Si O O O O O Hf O Hf O O Hf Hf Hf Hf Hf O O O Hf O O O O Hf O Hf O O O O O O O O O O O O O Hf O Hf Hf O Hf Hf O O O O Hf Hf O O O Hf O O Hf O Hf Hf Hf O O O Hf O O O O Hf O O Na O Na O O Na O O O Na O Mo Na Mo O O Na", "tags": "11101010011010101100010010001110100001111110111101101010100001010011101011112111111121212122222122121222122212212221111121112221112222112212212111111111111111111", "positions_angstrom": [[1.674, 6.896, 17.85], [6.37, 8.408, 10.457], [1.383, 7.568, 12.102], [6.634, 8.382, 7.556], [5.419, 2.485, 13.038], [3.826, 2.789, 8.871], [7.2, 9.127, 11.59], [9.465, 2.589, 8.324], [0.504, 2.255, 7.86], [7.888, 7.324, 13.18], [-0.031, 7.896, 12.738], [0.215, 10.23, 7.818], [5.217, 8.801, 13.468], [9.564, 5.928, 6.137], [4.754, 8.645, 10.804], [0.152, 10.073, 6.182], [3.409, 2.69, 11.4], [6.909, 4.143, 11.496], [8.408, 1.641, 5.887], [4.251, 2.934, 7.332], [5.741, 6.997, 7.558], [1.674, 5.897, 12.243], [5.97, 5.375, 7.479], [7.142, 5.053, 6.415], [6.491, 6.767, 10.466], [5.689, 0.572, 6.149], [8.088, 7.968, 7.013], [10.138, 7.206, 8.447], [0.116, 1.961, 10.972], [1.249, 7.715, 10.445], [6.175, 5.173, 10.493], [8.391, 1.663, 7.522], [3.529, 3.701, 10.18], [6.766, 9.087, 8.998], [2.854, 0.858, 6.195], [1.548, 0.157, 5.523], [4.211, 0.313, 5.479], [1.193, 1.088, 10.053], [-0.253, 7.171, 10.022], [7.536, 3.671, 14.126], [4.545, 4.929, 10.534], [8.819, 9.76, 13.248], [2.165, 4.588, 9.97], [4.683, 4.481, 7.032], [8.646, 8.466, 12.265], [4.176, 9.164, 12.268], [5.452, 6.177, 13.218], [9.414, 2.327, 9.918], [3.076, 2.492, 6.27], [6.938, 3.061, 12.764], [10.238, 5.608, 10.507], [6.43, 4.784, 8.915], [9.103, 8.043, 10.702], [9.149, 4.119, 7.928], [6.299, 7.375, 13.757], [2.651, 0.53, 7.805], [2.745, 8.367, 12.469], [9.586, 7.378, 6.914], [9.504, 0.503, 5.489], [8.792, 3.213, 5.488], [6.974, 1.133, 5.299], [3.045, 2.014, 13.934], [6.045, 9.573, 6.644], [3.967, 1.833, 12.667], [5.433, 1.809, 7.186], [8.686, 4.574, 6.434], [-0.252, 1.078, 12.238], [8.907, 0.873, 13.18], [1.028, 4.851, 11.12], [1.196, 0.878, 8.439], [7.784, 1.737, 12.334], [10.424, 8.464, 6.016], [6.664, 4.745, 18.937], [3.345, 4.585, 18.743], [4.257, 5.99, 16.523], [-0.298, 6.109, 17.438], [8.571, 1.008, 21.69], [8.447, 3.682, 19.346], [3.15, 3.63, 16.086], [1.888, 1.847, 17.748], [4.953, 8.678, 19.403], [5.097, 3.696, 19.338], [6.96, 1.055, 18.022], [3.682, 0.932, 18.266], [5.071, 4.787, 23.078], [8.779, 7.584, 17.547], [3.322, 8.739, 23.443], [0.154, 8.027, 15.549], [3.322, 7.371, 21.972], [0.361, 2.994, 15.252], [1.566, 3.537, 21.492], [5.07, 6.255, 21.684], [8.574, 3.536, 21.495], [8.57, 4.786, 23.081], [1.568, 1.007, 21.687], [5.02, 9.282, 15.826], [3.318, 3.49, 23.443], [-0.177, 8.736, 23.444], [3.035, 8.48, 15.371], [8.57, 6.255, 21.688], [3.42, 7.387, 19.887], [-0.178, 3.489, 23.455], [-0.18, 0.678, 23.505], [6.82, 0.682, 23.504], [8.369, 10.281, 18.532], [6.817, 5.934, 23.502], [5.078, 3.534, 21.495], [3.322, 0.68, 23.497], [5.175, 2.373, 17.803], [3.321, 2.121, 21.971], [5.078, 8.784, 21.489], [8.935, 3.208, 15.599], [-0.18, 7.37, 21.97], [-0.181, 5.932, 23.502], [6.821, 7.373, 21.97], [8.547, 8.499, 19.26], [1.093, 0.144, 15.07], [1.633, 5.767, 15.583], [8.258, 2.664, 17.452], [-0.133, 7.818, 19.836], [8.57, 10.033, 23.075], [1.749, 8.326, 19.282], [3.138, 9.824, 19.305], [3.639, 0.408, 16.306], [1.572, 6.256, 21.688], [5.073, 10.036, 23.074], [8.573, 8.785, 21.488], [6.406, 0.202, 16.247], [1.956, 2.022, 15.654], [6.873, 2.294, 19.836], [-0.18, 2.123, 21.979], [6.822, 2.125, 21.977], [1.57, 10.032, 23.074], [6.826, 3.49, 23.454], [5.498, 0.067, 18.984], [-0.249, 2.586, 19.804], [1.569, 4.785, 23.079], [5.074, 1.007, 21.684], [5.042, 8.336, 17.474], [3.322, 5.932, 23.505], [6.824, 8.739, 23.445], [1.568, 3.24, 19.219], [1.57, 8.784, 21.487], [9.181, 5.145, 16.04], [9.838, 6.306, 14.26], [0.626, 3.381, 11.616], [5.155, 2.404, 15.502], [6.763, 7.751, 19.794], [1.201, 9.517, 17.64], [3.482, 5.606, 14.023], [3.37, 2.252, 19.864], [-1.125, 5.349, 19.036], [6.479, 7.835, 15.296], [3.417, 6.926, 9.866], [8.872, 1.335, 14.706], [2.731, 5.281, 16.884], [6.635, 6.428, 17.215], [1.454, 9.129, 15.907], [0.972, 4.42, 17.79], [4.019, 0.262, 12.219], [8.447, 9.296, 15.777]]}, "run_times": ["melt and quench of 2 cells with the learned potential PET-MAD, 64 runs (161 atoms): 1,928 to 7,036 s each on 4 vCPUs (AMD EPYC, Intel Xeon).", "r²SCAN relaxation, 127 runs (161 atoms): 103 to 718 s each on 16 vCPUs (AMD EPYC, Intel Xeon).", "HSE06 single point, 4 runs (161 atoms): 745 to 790 s each on 16 vCPUs (AMD EPYC, Intel Xeon)."]}